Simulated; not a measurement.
{"formula": "YSBr", "space_group": "Pmmn", "property": "spin–orbit splittings at the band edges", "method": {"name": "r²SCAN with spin–orbit coupling", "program": "dft", "known_error": "In our tests on 11 semiconductors with no atom heavier than tellurium, r²SCAN's split-off energies were typically 5% under the measured ones (in Carrier and Wei, arXiv:cond-mat/0403409), while its gaps are usually too narrow, and its spin splittings have had only one test against measurement (Sakano et al., arXiv:1205.3005)."}, "notes": ["The bands, and so the gap, were made self-consistent with spin–orbit coupling, with no atom moved.", "The crystal has an inversion, which with time reversal keeps every level twofold, so no band's spins are split.", "The remaining notes are on the crystal's structure and ground state.", "The gap in r²SCAN+rVV10 is typically 20 to 30% too narrow, by our tests."], "caution": "The crystal's structure or ground state is in some doubt; see the notes after the results.", "values": {"r²SCAN_gap_without_the_coupling_eV": 3.25, "r²SCAN_gap_with_the_coupling_eV": 3.22, "valence_top_at": "Γ", "conduction_bottom_at": "Γ", "valence_split_off_energy_eV": 0.17, "valence_spin_splitting_meV": 0, "valence_spin_splitting_coefficient_α_eV_Å": 0, "conduction_spin_splitting_meV": 0, "conduction_spin_splitting_coefficient_α_eV_Å": 0}, "structure": {"origin_choice": 2, "cell": {"a": 4.062, "b": 5.362, "c": 8.009}, "sites": [["Y", "2a", 0.25, 0.25, 0.1416], ["S", "2b", 0.25, 0.75, 0.0882], ["Br", "2b", 0.25, 0.75, 0.6163]], "relaxed_in": "r²SCAN+rVV10", "starting_structure": "a calculated one, made by putting other elements into a structure from the Materials Project or the Crystallography Open Database and relaxing it with the learned potential PET-OMat"}, "ground_state": {"method": "r²SCAN+rVV10", "program": "dft", "energy_above_hull_meV_per_atom": 0, "magnetic_order": "none"}, "notes_on_the_results": {"notes": ["Without the coupling, the valence edge at Γ has three levels within 282 meV. With it, the second pair of levels there lies 100 meV lower than the first, and the third 342 meV lower. That fits one threefold level which the crystal field has split, with a split-off energy of 171 meV, though the levels' orbitals weren't examined.", "Without the coupling, the conduction edge isn't a threefold level that lies clear of the other bands, so it gets no split-off energy.", "The remaining notes are on the crystal's structure and ground state.", "The crystal's relaxation moved far from the starting structure."]}, "run_times": {"this_property": ["r²SCAN single point, 2 runs (6 atoms): 3 s (48 k-points) and 4 s (210 k-points) on 4 vCPUs (AMD EPYC).", "r²SCAN single point with band energies, 2 runs (6 atoms, 48 k-points): 3 s (bands at 4 k-points) and 4 s (bands at 84 k-points) on 4 vCPUs (AMD EPYC).", "r²SCAN+SOC single point with band energies (6 atoms, 48 k-points, with a search for the band edges over many further k-points): 5 s on 16 vCPUs (AMD EPYC).", "Together these used 2.3 vCPU-minutes."]}}